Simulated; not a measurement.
{"formula": "Y2Ti2O7", "space_group": "Fd-3m", "property": "the electronic and static permittivities, Born charges and optical vibrations at Γ", "method": {"name": "the dielectric response, starting from the crystal as relaxed in r²SCAN+D4", "program": "our DFT code", "run_in": "r²SCAN+D4", "as_run": ["Our DFT code calculated the response to a field by perturbation theory in r²SCAN, and the vibrations at Γ from displacements in r²SCAN+D4, for the relaxed crystal."], "by_quantity": ["birefringence: r²SCAN, of the electrons alone, at long wavelengths; in size", "electronic permittivity: r²SCAN", "refractive index: r²SCAN, of the electrons alone, at long wavelengths"], "in_general": "Perturbation theory gives the electronic permittivity and, except in most magnets, the Born charges. Where it can't take the ground state's functional, another stands in. Harmonic vibrations give the ions' part. Against measurements, r²SCAN's electronic permittivity was typically 5% off (HSE06's 2%), at worst 31% high or 66% low, and the top frequency 3%. Across 120 crystals, r²SCAN's static permittivity was typically 4% off below 20, and 21% above. Our DFT code gives the electrons' response and force constants. A repeat uses VASP. Our own scripts take slopes where runs give only forces or Berry phases, impose symmetry and sum rules, find the modes, and apply Gonze and Lee's formulas."}, "notes": ["Our DFT code calculated the response to a field by perturbation theory in r²SCAN, and the vibrations at Γ from displacements in r²SCAN+D4, for the relaxed crystal."], "values": {"electronic_permittivity": "5.38 (in r²SCAN)", "static_permittivity": 170.7, "refractive_index": "2.319 (in r²SCAN)", "birefringence": "0 (in r²SCAN)", "lowest_optical_vibration_at_Γ_in_cm⁻¹": 41, "highest_vibration_at_Γ_without_the_longitudinal_shift_in_cm⁻¹": 791, "highest_vibration_at_Γ_with_the_longitudinal_shift_in_cm⁻¹": 791}, "structure": {"origin_choice": 2, "cell": {"a": 10.073}, "sites": [["Y", "16c", 0, 0, 0], ["Ti", "16d", 0.5, 0.5, 0.5], ["O", "8a", 0.125, 0.125, 0.125], ["O", "48f", 0.4203, 0.125, 0.125]], "relaxed_in": "r²SCAN+D4", "starting_structure": "a measured one from the Crystallography Open Database"}, "notes_on_the_results": {"notes": ["Electronic permittivity ε∞, with the ions held: 5.38. Well below the gap and above the vibrations, the mean gives a refractive index of 2.319.", "Born charges in e, as means over directions: Y +3.92, Ti +6.48, O1 −2.67, O2 −3.02 (principal values −4.80, −2.42 and −1.84).", "Static permittivity, with the ions free and the cell held: 171. Of the 165 that the ions add to the mean, 99.5 comes from the vibration at 70 cm⁻¹ (kinetic energy 79% Ti and 18% Y) and 50.8 from that at 132 cm⁻¹ (60% Y and 39% O). The polar vibrations' mean frequency, weighted by what each adds and taken over inverse squares, is 84 cm⁻¹.", "Optical vibrations at Γ, without the longitudinal shift, run from 41 to 791 cm⁻¹, and number 63. The lowest one's kinetic energy is 77% Y and 23% Ti, and the highest one's 100% O. With the field that a long polar wave brings, the polar vibrations reach 737 cm⁻¹ at most, so the highest frequency is still the 791 of one that isn't polar."]}, "run_times": {"this_calculation": ["Our DFT code, r²SCAN+D4 finite-difference Γ-point phonons with their ground state (22 atoms, 4×4×4 k-mesh): 48 s on 16 vCPUs (AMD EPYC).", "Our DFT code, r²SCAN DFPT permittivity and Born charges with their ground state (22 atoms, 4×4×4 k-mesh, 6×6×6 k-mesh for the field's response in a reduced basis): 1.9 min on 16 vCPUs (AMD EPYC).", "Together these used 44 vCPU-minutes."]}}